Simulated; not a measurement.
{"material": "amorphous SiO₂/largely crystalline HfO₂ with an oxide layer of 75% Y and 25% La", "family": "dipole layers between amorphous silica and largely crystalline hafnia", "design": {"dopant": "Y", "codopant": "La", "share": 25}, "added_cations_1e14_per_cm2": {"La": 1.81, "Y": 5.44}, "method": "Learned potentials made this structure. NEP89 quenched the two films, and PET-MAD relaxed them, and then, with every mass set to 25 u, melted the middle of the stack at 5000 K, held it at 3200 K for 4.5 ps, cooled it to 1400 K in 9 ps and then to 100 K, and relaxed it. r²SCAN at 500 eV (PAW, Γ point, dipole correction) then relaxed it for up to 12 steps, towards 0.12 eV/Å. Atoms tagged 0 stayed where the potentials put them, and those tagged 2 moved as one body. The undoped stacks' and crystalline oxides' values were calculated beforehand in the DFT code, with the same PAW files. A threshold shift is the vacuum step of a blank, which is the same stack with a layer of HfO₂, less this stack's.", "check_against_measurements": "This method missed its check: for six elements, differences between mean shifts were 0.32 V off, where 0.25 was allowed and predicting no change gives 0.44. That supports a large change's direction, and not its size. The other quantities are unchecked. Measured with Y alone, in other stacks: −0.14 V for 0.1 nm of its oxide, and −0.22 V for 0.7 nm (Zheng et al., IEEE Transactions on Electron Devices, 2022).", "limits": "There is no silicon channel, gate metal or fixed charge, and the layer was put at the interface by hand. The potentials have no explicit long-range electrostatics. PET-MAD's energies favour large dipoles more than r²SCAN's do, so it probably exaggerates differences between layers. The slab's free faces can set its gap. The melt's height is fixed by an assumed volume for each oxide, which the added thickness mostly repeats.", "note": "This is one small glass. Its step scatters from glass to glass by 0.6 to 1.2 V, depending on the layer, so only the mean of many is a prediction. A state's shares are as the DFT code divides it among the atoms, and another division would give other shares.", "zero_of_the_shifts": "The blank only adds HfO₂ to HfO₂, which should shift nothing, yet its vacuum step lies 0.26 ± 0.05 V from that of the stack with no layer, for an unknown cause. So the zero of these shifts is unsure by about that much, and those from the blank were mostly more negative than the measured ones.", "threshold_shift_of_all_cells_V": {"mean": -0.357, "standard_error": 0.072, "cells": 128, "mean_from_the_stack_with_no_layer": -0.092}, "r2SCAN": {"vacuum_step_hafnia_less_silica_eV": -1.071, "slab_gap_eV": 4.016, "highest_filled_state_shares": {"Si": 0.0, "O": 0.95, "Hf": 0.05, "La": 0.0, "Y": 0.0}, "lowest_empty_state_shares": {"Si": 0.0, "O": 0.34, "Hf": 0.24, "La": 0.42, "Y": 0.0}, "threshold_shift_V": -1.021, "largest_force_left_eV_per_angstrom": 0.099, "dopants": {"La": {"effective_coordination_number": 5.65, "oxygen_bond_angstrom": 2.44, "share_of_its_oxygens_on_Si": 0.5, "share_of_its_oxygens_on_Hf": 0.79}, "Y": {"effective_coordination_number": 5.52, "oxygen_bond_angstrom": 2.282, "share_of_its_oxygens_on_Si": 0.43, "share_of_its_oxygens_on_Hf": 0.62}}, "Si_O_Si_bridges": 39, "oxygens_on_one_Si": 18, "O_O_bonds": 0}, "structure_from_the_learned_potentials": {"cell_angstrom": [10.5, 10.5, 29.0], "elements": "Si O Si Si Si O O O O Si O O Si O O O O O Si O O Si O O Si Si O Si O Si O O O O Si O O Si O Si O O O Si Si O Si Si Si O Si O O O Si O O O O O O O O Si O O O O O Si O O O Hf Hf Hf Hf Hf Hf O Hf O Hf O O O O O Hf Hf O O O O Hf O O O Hf O O O O O Hf O O O O Hf Hf Hf Hf O O O O O O O O Hf O Hf O O O Hf O O O O Hf O O O O Hf O Hf O O Hf O La O O Y Y O O Y O Y O La O Y Y O O O O O", "tags": "11110110001110111110001100100110001001000111100100111100011001000011011112122121111121212221122221111212121121221211221111211221112211222222122211111111111111111111", "positions_angstrom": [[9.094, 7.243, 12.144], [4.857, 0.264, 15.515], [6.171, 9.392, 11.022], [2.667, 7.919, 9.214], [8.864, 7.868, 6.261], [8.725, 1.198, 9.684], [9.241, 5.603, 12.322], [5.533, 2.681, 6.598], [7.373, 4.471, 5.958], [2.384, 2.802, 8.814], [0.68, 0.865, 16.122], [9.371, 4.229, 10.182], [2.939, 6.659, 14.574], [10.433, 10.126, 8.489], [5.121, 0.011, 10.515], [7.415, 10.312, 11.585], [8.812, 7.639, 10.564], [3.258, 1.582, 9.62], [7.792, 7.462, 9.308], [9.747, 3.645, 5.31], [7.304, 3.575, 8.402], [9.928, 2.061, 5.69], [5.649, 8.763, 12.413], [9.874, 0.425, 11.926], [4.35, 5.27, 8.718], [6.373, 3.944, 7.109], [3.251, 9.418, 9.124], [0.784, 9.171, 7.477], [3.167, 4.187, 8.599], [2.17, 6.541, 11.75], [1.119, 5.473, 11.151], [6.188, 0.344, 5.58], [8.029, 0.079, 7.425], [1.421, 7.861, 8.163], [10.285, 4.582, 11.485], [2.064, 2.247, 7.351], [4.922, 0.519, 7.932], [4.735, 4.832, 11.647], [10.311, 8.581, 6.34], [8.949, 4.845, 6.091], [3.718, 6.763, 8.798], [10.429, 8.071, 12.45], [2.164, 7.8, 10.74], [8.46, 4.598, 8.93], [4.13, 0.253, 9.279], [1.906, 10.106, 6.794], [2.13, 1.106, 6.217], [8.515, 1.021, 11.274], [5.07, 1.144, 6.432], [5.334, 5.141, 7.45], [4.241, 2.538, 13.548], [1.317, 10.446, 13.717], [5.775, 2.096, 13.436], [7.524, 5.883, 9.283], [7.746, 10.481, 5.819], [3.649, 1.097, 5.634], [9.071, 6.394, 5.586], [5.096, 4.759, 10.08], [3.916, 7.978, 14.593], [9.815, 1.931, 7.319], [0.899, 1.515, 5.219], [2.574, 9.54, 16.215], [9.45, 4.824, 7.648], [9.256, 0.728, 8.257], [8.181, 7.773, 7.746], [7.981, 8.925, 5.379], [4.14, 5.505, 14.579], [0.141, 3.349, 12.43], [8.751, 1.072, 5.102], [0.364, 3.684, 17.501], [6.522, 8.385, 9.79], [1.167, 2.898, 9.812], [1.729, 7.724, 18.129], [7.116, 9.245, 23.469], [3.442, 4.752, 16.491], [8.866, 6.661, 22.37], [5.363, 1.41, 22.367], [3.502, 0.318, 19.412], [5.363, 6.659, 22.371], [5.297, 3.917, 17.074], [5.375, 1.959, 16.614], [3.849, 1.427, 17.835], [4.507, 8.785, 16.396], [4.2, 9.1, 18.528], [1.862, 0.04, 23.838], [9.482, 3.502, 16.684], [0.118, 5.253, 21.891], [1.924, 6.506, 20.28], [0.115, 9.248, 23.47], [1.863, 6.66, 22.374], [0.111, 0.002, 21.886], [2.052, 1.583, 20.315], [0.286, 5.036, 18.433], [3.612, 10.497, 21.883], [0.115, 3.996, 23.472], [7.115, 2.522, 22.08], [1.862, 2.846, 23.895], [8.938, 6.786, 20.254], [7.129, 7.219, 19.53], [3.295, 5.074, 18.533], [7.126, 9.09, 19.109], [8.866, 8.097, 23.897], [10.188, 8.706, 15.42], [5.363, 0.038, 23.84], [7.108, 0.45, 19.614], [0.115, 7.778, 22.079], [0.38, 2.6, 18.716], [8.471, 0.168, 14.515], [8.862, 0.039, 23.844], [3.542, 7.084, 18.944], [8.865, 1.41, 22.369], [3.615, 9.246, 23.468], [0.681, 9.274, 17.161], [1.864, 8.1, 23.898], [5.308, 1.075, 20.195], [2.106, 6.192, 15.85], [7.116, 10.496, 21.884], [3.613, 7.772, 22.082], [7.428, 6.413, 17.781], [4.4, 6.887, 17.115], [9.663, 0.027, 18.063], [2.409, 0.734, 15.189], [0.114, 2.53, 22.077], [0.173, 0.855, 19.617], [3.826, 2.809, 15.16], [7.115, 7.772, 22.08], [8.861, 5.288, 23.841], [10.065, 9.619, 13.613], [8.785, 1.303, 20.271], [9.726, 7.869, 17.775], [5.364, 2.846, 23.894], [3.61, 5.245, 21.888], [0.183, 6.822, 19.158], [1.589, 10.106, 18.91], [7.112, 5.246, 21.886], [3.613, 2.523, 22.08], [5.362, 5.287, 23.844], [3.613, 3.994, 23.471], [8.866, 2.847, 23.897], [1.861, 1.412, 22.366], [5.264, 6.807, 20.139], [5.364, 8.097, 23.894], [7.114, 3.994, 23.469], [1.864, 5.289, 23.85], [1.424, 1.611, 11.674], [3.759, 6.116, 11.753], [6.946, 1.289, 17.776], [5.885, 6.942, 13.796], [8.346, 7.579, 15.974], [3.911, 3.586, 12.321], [7.475, 5.639, 15.032], [8.94, 1.31, 16.365], [6.089, 5.084, 12.495], [6.43, 10.418, 13.876], [1.937, 6.778, 13.319], [2.176, 4.029, 20.11], [3.22, 1.327, 13.278], [7.497, 3.673, 13.475], [7.382, 4.477, 16.807], [8.01, 2.342, 11.965], [1.766, 3.618, 16.734], [7.193, 2.623, 15.528], [6.392, 8.541, 15.483], [8.066, 7.785, 13.297]]}, "structure_after_r2SCAN": {"cell_angstrom": [10.5, 10.5, 29.0], "elements": "Si O Si Si Si O O O O Si O O Si O O O O O Si O O Si O O Si Si O Si O Si O O O O Si O O Si O Si O O O Si Si O Si Si Si O Si O O O Si O O O O O O O O Si O O O O O Si O O O Hf Hf Hf Hf Hf Hf O Hf O Hf O O O O O Hf Hf O O O O Hf O O O Hf O O O O O Hf O O O O Hf Hf Hf Hf O O O O O O O O Hf O Hf O O O Hf O O O O Hf O O O O Hf O Hf O O Hf O La O O Y Y O O Y O Y O La O Y Y O O O O O", "tags": "11110110001110111110001100100110001001000111100100111100011001000011011112122121111121212221122221111212121121221211221111211221112211222222122211111111111111111111", "positions_angstrom": [[9.167, 7.349, 12.119], [5.003, 0.37, 15.501], [6.201, 9.421, 11.009], [2.674, 7.926, 9.204], [8.864, 7.868, 6.261], [8.719, 1.24, 9.659], [9.278, 5.708, 12.303], [5.533, 2.681, 6.598], [7.373, 4.471, 5.958], [2.384, 2.802, 8.814], [0.802, 1.036, 16.144], [9.394, 4.271, 10.19], [3.029, 6.749, 14.562], [10.433, 10.126, 8.489], [5.136, 0.027, 10.508], [7.455, 10.345, 11.55], [8.862, 7.704, 10.535], [3.26, 1.587, 9.621], [7.815, 7.478, 9.309], [9.747, 3.645, 5.31], [7.304, 3.575, 8.402], [9.928, 2.061, 5.69], [5.705, 8.8, 12.406], [9.923, 0.489, 11.881], [4.35, 5.27, 8.718], [6.373, 3.944, 7.109], [3.262, 9.423, 9.107], [0.784, 9.171, 7.477], [3.167, 4.187, 8.599], [2.212, 6.583, 11.755], [1.167, 5.501, 11.164], [6.188, 0.344, 5.58], [8.029, 0.079, 7.425], [1.421, 7.861, 8.163], [10.302, 4.657, 11.49], [2.064, 2.247, 7.351], [4.922, 0.519, 7.932], [4.787, 4.888, 11.64], [10.311, 8.581, 6.34], [8.949, 4.845, 6.091], [3.718, 6.763, 8.798], [10.514, 8.162, 12.415], [2.186, 7.829, 10.734], [8.465, 4.604, 8.936], [4.134, 0.258, 9.28], [1.906, 10.106, 6.794], [2.13, 1.106, 6.217], [8.546, 1.062, 11.248], [5.07, 1.144, 6.432], [5.334, 5.141, 7.45], [4.33, 2.588, 13.52], [1.325, 10.649, 13.733], [5.873, 2.186, 13.455], [7.546, 5.898, 9.308], [7.746, 10.481, 5.819], [3.649, 1.097, 5.634], [9.071, 6.394, 5.586], [5.116, 4.773, 10.069], [3.997, 8.072, 14.571], [9.815, 1.931, 7.319], [0.899, 1.515, 5.219], [2.684, 9.69, 16.163], [9.45, 4.824, 7.648], [9.256, 0.728, 8.257], [8.181, 7.773, 7.746], [7.981, 8.925, 5.379], [4.229, 5.596, 14.552], [0.119, 3.442, 12.476], [8.751, 1.072, 5.102], [0.484, 3.83, 17.476], [6.542, 8.398, 9.789], [1.163, 2.905, 9.808], [1.871, 7.875, 18.079], [7.274, 9.423, 23.414], [3.551, 4.852, 16.473], [9.024, 6.839, 22.316], [5.522, 1.588, 22.313], [3.654, 0.467, 19.366], [5.522, 6.837, 22.317], [5.426, 4.032, 16.98], [5.534, 2.067, 16.557], [4.0, 1.565, 17.794], [4.602, 8.906, 16.352], [4.326, 9.237, 18.484], [2.021, 0.218, 23.784], [9.603, 3.632, 16.666], [0.277, 5.431, 21.836], [2.076, 6.679, 20.232], [0.274, 9.426, 23.415], [2.022, 6.838, 22.32], [0.27, 0.18, 21.831], [2.216, 1.744, 20.257], [0.423, 5.207, 18.371], [3.771, 10.675, 21.829], [0.273, 4.174, 23.417], [7.274, 2.701, 22.025], [2.021, 3.024, 23.841], [9.088, 6.954, 20.213], [7.28, 7.368, 19.487], [3.439, 5.199, 18.504], [7.279, 9.235, 19.066], [9.024, 8.275, 23.842], [10.301, 8.85, 15.397], [5.522, 0.216, 23.786], [7.264, 0.595, 19.575], [0.274, 7.956, 22.025], [0.504, 2.782, 18.72], [8.549, 0.25, 14.493], [9.021, 0.217, 23.79], [3.69, 7.229, 18.906], [9.024, 1.588, 22.315], [3.773, 9.424, 23.414], [0.805, 9.415, 17.14], [2.023, 8.278, 23.844], [5.467, 1.229, 20.147], [2.22, 6.294, 15.856], [7.275, 10.674, 21.83], [3.772, 7.95, 22.028], [7.564, 6.557, 17.738], [4.53, 7.013, 17.083], [9.798, 0.176, 18.048], [2.503, 0.9, 15.19], [0.272, 2.708, 22.022], [0.319, 1.013, 19.578], [3.884, 2.87, 15.118], [7.274, 7.95, 22.026], [9.02, 5.466, 23.787], [10.134, 9.717, 13.584], [8.932, 1.47, 20.227], [9.855, 8.021, 17.748], [5.523, 3.024, 23.839], [3.769, 5.423, 21.834], [0.33, 6.983, 19.116], [1.732, 10.245, 18.891], [7.27, 5.424, 21.831], [3.772, 2.701, 22.026], [5.521, 5.465, 23.789], [3.772, 4.172, 23.417], [9.024, 3.025, 23.843], [2.02, 1.59, 22.311], [5.415, 6.972, 20.1], [5.523, 8.275, 23.84], [7.273, 4.172, 23.415], [2.023, 5.467, 23.796], [1.473, 1.722, 11.72], [3.799, 6.159, 11.738], [7.088, 1.419, 17.73], [5.978, 7.007, 13.793], [8.455, 7.715, 15.941], [3.97, 3.633, 12.308], [7.57, 5.76, 15.004], [9.062, 1.436, 16.325], [6.147, 5.148, 12.475], [6.515, 10.473, 13.841], [2.001, 6.834, 13.324], [2.284, 4.19, 20.08], [3.346, 1.348, 13.247], [7.609, 3.762, 13.437], [7.515, 4.608, 16.786], [8.039, 2.379, 11.941], [1.878, 3.723, 16.696], [7.345, 2.753, 15.491], [6.484, 8.64, 15.44], [8.157, 7.91, 13.28]]}, "run_times": ["melt and quench of 2 cells with the learned potential PET-MAD, 64 runs (164 atoms): 2,254 to 5,238 s each on 4 vCPUs (AMD EPYC, Intel Xeon).", "r²SCAN relaxation, 128 runs (164 atoms): 128 to 759 s each on 16 vCPUs (AMD EPYC, Intel Xeon).", "HSE06 single point, 4 runs (164 atoms): 476 to 512 s each on 16 vCPUs (AMD EPYC)."]}